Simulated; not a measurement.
{"formula": "NaTiBr4", "space_group": "P2/m", "property": "orbital make-up of the electronic states", "method": {"name": "r²SCAN+U+rVV10 (U = 1.4 eV on Ti), with Löwdin's projections of the states", "program": "our DFT code", "known_error": "In our tests on eleven compounds of Cr to Ni, VASP's U, which acts on other orbitals than our DFT code's, gave the d states 1 to 9 points more of the valence edge, in one made the lowest empty state another band's, and moved the d states' centre up by up to 0.4 eV and the anion's p down by up to 0.6 in the five where those were compared, while another choice of orbitals often changes a share by 10 to 60% of itself."}, "notes": ["Our DFT code projects the states on free atoms' orbitals, made orthogonal by Löwdin's method, and our own script averages over energy, so counts and shares are approximate.", "A shell's centre is the mean energy of the middle 80% of its filled states, over all its element's atoms, and its marks are the means around their 10% and 90% points. Its count includes its share of the bonds, so a formally empty shell has one too.", "Energies are from the valence-band top, and states are counted down to −17 eV. A shell may have gaps between its marks, so its centre is a mean and needn't be a level. Weight in a distant band can pull a mark far out, and the centre too.", "The U lowers the filled states of the shell that it acts on and raises the empty ones, so these figures depend on its size.", "The shares of the highest filled and the lowest empty state are means over any states that are degenerate with them. Those within 0.3 eV can differ, since a flatter band nearby can outweigh that state.", "The rest of the states lies in shells that aren't named, such as most elements' outer s, or in no orbital, as between the atoms. Most metals' empty p shells aren't projected on, so their neighbours' counts and shares take in part of that weight.", "These states are calculated without spin–orbit coupling, which would split Br 4p.", "The remaining notes are on the crystal's structure and ground state.", "In our tests on five chlorides and bromides, the gap in r²SCAN with a U was up to 1.5 eV too narrow.", "r²SCAN+U+rVV10 can choose the wrong magnetic order, or give one to a crystal that really has none.", "A U can give moments to a compound with one d electron that really has none, as it does the metal SrVO₃, and VO₂, whose ions really pair."], "caution": "The crystal's structure or ground state is in some doubt; see the notes after the results.", "values": {"filled_shells": {"Ti 3d": {"electrons_per_atom": 2.4, "centre_eV": -1.86, "lower_mark_eV": null, "upper_mark_eV": -0.1}, "Br 4p": {"electrons_per_atom": 5.5, "centre_eV": -2.24, "lower_mark_eV": -3.6, "upper_mark_eV": -1.0}}, "shares_within_0.3_eV_of_the_valence_band_top_percent": {"Ti 3d": 81, "Br 4p": 18, "the rest": 1}, "shares_within_0.3_eV_of_the_conduction_band_bottom_percent": {"Ti 3d": 88, "Br 4p": 10, "the rest": 2}, "shares_of_the_highest_filled_state_percent": {"Ti 3d": 76, "Br 4p": 23, "the rest": 1}, "shares_of_the_lowest_empty_state_percent": {"Ti 3d": 90, "Br 4p": 8, "the rest": 1}, "other_spins_edge_below_the_valence_band_top_eV": 0.69, "other_spins_edge_above_the_conduction_band_bottom_eV": 0.61, "top_and_bottom_have_opposite_spins": false}, "structure": {"cell": {"a": 6.166, "b": 3.91, "c": 7.045, "beta": 91.65}, "sites": [["Na", "1a", 0, 0, 0], ["Ti", "1f", 0, 0.5, 0.5], ["Br", "2m", 0.2383, 0, 0.3586], ["Br", "2n", 0.2464, 0.5, 0.7949]], "relaxed_in": "r²SCAN+U+rVV10 (U = 1.4 eV on Ti)", "starting_structure": "a calculated one from the Alexandria database"}, "ground_state": {"method": "r²SCAN+U+rVV10", "program": "our DFT code", "energy_above_hull_meV_per_atom": 15, "magnetic_order": "ferromagnetic", "kind_of_order_is_decided_in_this_method": false}, "notes_on_the_results": {"notes": ["Part of Ti 3d lies far down, among the s bands, which pull its lower mark down to −5.3 eV, so that isn't given as a value.", "The remaining notes are on the crystal's structure and ground state.", "The magnetic order is undecided, since the lowest states are too close to rank with confidence.", "The electrons with a U may settle in several states, and this is the lowest that a search found in this cell."]}, "run_times": {"this_property": ["Our DFT code, r²SCAN+U+rVV10 single point with density of states (6 atoms, 112 k-points, 1,008-point k-mesh for the density of states, spin-polarised): 27 s on 16 vCPUs (Intel Xeon)."]}}